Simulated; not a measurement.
{"formula": "YPd5Ga2", "space_group": "I4/mmm", "property": "surface energy and work function", "of": {"face": "(0 0 1)", "termination": "Ga, with 2 Pd at 1.53 Å beneath it as cut"}, "method": {"name": "r²SCAN on a slab", "program": "dft", "known_error": "In our r²SCAN tests, work functions were 0.2 eV too low on average and up to 0.7 (37 faces of 16 crystals), and five elements' mean surface energies within 21% of measurement; compounds' are untested."}, "notes": ["The surface stress is rough: in our test on one face of a metal, it went from 0.8 to 1.9 N/m with the mesh and the thickness.", "The cut parts a slightly buckled plane of atoms, and a face that ends in the whole plane can have very different values.", "The cut breaks 47.0 Pd–Ga (2.64 Å) and 23.5 Ga–Ga (2.92 Å) bonds per nm², for the two new faces together.", "The slab is bare and stoichiometric. A learned potential (PET-OMat) chose its cut and starting positions, from which r²SCAN relaxed it. A reconstruction may have been missed, and no other thickness was tried."], "structure": {"cell": {"a": 4.124, "c": 14.904}, "sites": [["Y", "2a", 0, 0, 0], ["Pd", "2b", 0, 0, 0.5], ["Pd", "8g", 0, 0.5, 0.1433], ["Ga", "4e", 0, 0, 0.2542]], "relaxed_in": "r²SCAN", "starting_structure": "a calculated one, made by putting other elements into a structure from the Materials Project or the Crystallography Open Database and relaxing it with the learned potential PET-OMat", "slab": {"atoms": 16, "thickness_A": 14.9, "surface_cell": {"a": 4.12, "b": 4.12, "gamma": 90.0}}}, "values": {"surface_energy_J_per_m2": 1.52, "work_function_eV": 4.37, "tensile_surface_stress_averaged_over_directions_N_per_m": 0.6, "outer_atoms_move_out_from_slab_middle_A": {"Ga": -0.28}}, "ground_state": {"method": "r²SCAN", "program": "dft", "energy_above_hull_meV_per_atom": 10, "magnetic_order": "none"}, "run_times": {"this_property": ["The learned potential PET-OMat, first guess at the structure, which DFT may not use (8 atoms): 8 s on 4 vCPUs (AMD EPYC).", "The learned potential PET-OMat, screening and relaxations of candidate slabs, 3 runs (at most 112 atoms): from 31 s (1 face) to 3.1 min (14 faces) on 16 vCPUs (AMD EPYC), summing to 4.2 min.", "r²SCAN relaxation in a fixed cell, 4 runs (cell with vacuum): from 19 s (16 atoms, 81 k-points, 4 steps) to 4.3 min (48 atoms, 25 k-points, 4 steps) on 16 vCPUs, summing to 8.2 min.", "r²SCAN single point, 6 runs: from 10 s (16 atoms, 196 k-points, cell with vacuum) to 3.0 min (48 atoms, 49 k-points, cell with vacuum) on 16 vCPUs, summing to 12 min.", "r²SCAN single point, 2 runs (8 atoms): 2.1 min (1,764 k-points) and 2.5 min (1,666 k-points) on 4 vCPUs (Intel Xeon).", "Together these used 6.8 vCPU-hours.", "These runs were for 4 cuts of its faces together."]}}